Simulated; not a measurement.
{"formula": "Cr4PuSe8", "space_group": "R-3m", "property": "electric field gradients and quadrupole couplings", "method": {"name": "r²SCAN", "program": "dft", "known_error": "In our tests on 74 crystals, none a known magnet or with a U, 83 quadrupole couplings lay typically 10% from the measured ones, but small ones can be far off, and in four salts with nearly degenerate d orbitals Fe's Mössbauer splittings were mostly 1.6 to 3 times too large."}, "notes": ["The gradients are for atoms at rest. Vzz is the tensor's principal value of largest size. A coupling is the size of eQVzz/h, for the isotope's tabulated quadrupole moment Q (Stone, IAEA, INDC(NDS)-0833, 2021). A site's number counts its element's sites in the structure's order.", "Spin–orbit coupling is left out, which can move the gradients at and beside Pu. In our tests it moved some heavy elements' by next to nothing, and Bi's in Bi₂Se₃ by over half.", "The gradients are those of the magnetic state, whose order, uneven filling of the orbitals or slight distortion can give a site a gradient or an asymmetry that the structure's symmetry forbids. Where it makes a site's atoms differ, the largest is given. An NQR line leaves out the hyperfine field of that order, which would split it.", "The remaining notes are on the crystal's structure and ground state.", "A partly filled 5f shell has several states in r²SCAN, and a calculation can end in one that is up to 0.1 eV per atom above the lowest, with another gap and another ranking of the magnetic orders.", "r²SCAN puts the filled 5f levels of plutonium too high and the empty ones too low, which can close a gap, and then makes its magnetic order unreliable.", "Without a U, r²SCAN can turn an insulating sulfide or selenide with moments into a metal, as r²SCAN did GaV₄S₈ in our tests, though most such metals had no gap in HSE06 either.", "r²SCAN can give a metal moments that are too large, or that the real one lacks, and can choose the wrong order."], "caution": "Some of these results are doubtful; see the notes after them.", "values": {"sites": {"Cr1": {"Vzz_1e21_V_per_m2": 0.9, "asymmetry": 0.0, "Vzz_axis": "along c", "isotope": "53Cr", "quadrupole_coupling_size_MHz": 3.27, "highest_NQR_line_MHz": 1.63}, "Cr2": {"Vzz_1e21_V_per_m2": -3.05, "asymmetry": 0.72, "Vzz_axis": "towards a neighbouring Se", "isotope": "53Cr", "quadrupole_coupling_size_MHz": 11.1, "highest_NQR_line_MHz": 5.99}, "Pu": {"Vzz_1e21_V_per_m2": null}, "Se1": {"Vzz_1e21_V_per_m2": -6.78, "asymmetry": 0.0}, "Se2": {"Vzz_1e21_V_per_m2": -2.83, "asymmetry": 0.85}}}, "structure": {"cell": {"a": 7.375, "c": 19.138}, "sites": [["Cr", "3a", 0, 0, 0], ["Cr", "9e", 0.5, 0, 0], ["Pu", "3b", 0, 0, 0.5], ["Se", "6c", 0, 0, 0.2607], ["Se", "18h", 0.1633, 0.8367, 0.0726]], "relaxed_in": "r²SCAN", "starting_structure": "a calculated one from the Alexandria database"}, "ground_state": {"method": "r²SCAN", "program": "dft", "energy_above_hull_meV_per_atom": 37, "magnetic_order": "ferromagnetic", "kind_of_order_is_decided_in_this_method": false}, "notes_on_the_results": {"notes": ["In 10²¹ V/m², Vzz comes out as −4.12 (asymmetry 0.00) at Pu. That isn't given as a value, since the f shell may be partly filled, and this calculation can't be relied on for which of its orbitals are filled.", "By Löwdin's projections, Cr1's d orbitals hold 4.75 electrons, and dxy + dx²−y² − (dxz + dyz)/2 − dz² is +0.05, with z along the axis of Vzz; Cr2's d orbitals hold 4.75 electrons, and dxy + dx²−y² − (dxz + dyz)/2 − dz² is −0.08, with z along the axis of Vzz. These counts move charge from anions to cations, so they compare only between sites with like neighbours, and to about 0.03 electron. A positive imbalance makes Vzz more positive, but uneven p orbitals, which aren't counted, often outweigh it.", "At Se1 and Se2, a coarser mesh of k-points may change the gradient by up to a quarter, or by 0.04 × 10²¹ V/m² where it is small.", "Where the asymmetry is near 1, Vzz's sign and axis say little.", "The remaining notes are on the crystal's structure and ground state.", "The search of magnetic orders also led to another form, with space group R-3m and 23.48 Å³ per atom, which is 5 meV per atom lower, and which the energy above the hull doesn't count.", "The ground state's moments on plutonium are the spins alone, without the orbital moments that spin–orbit coupling brings. The real moments on plutonium, and their order, may be quite different, or they may vanish.", "The magnetic order is undecided, since the lowest states are too close to rank with confidence."]}, "run_times": {"this_property": ["r²SCAN single point with electric field gradients, 2 runs (13 atoms, spin-polarised): 98 s (7×7×7 k-mesh) and 2.8 min (9×9×9 k-mesh) on 16 vCPUs (Intel Xeon).", "r²SCAN single point (13 atoms, 400 k-points, spin-polarised): 2.2 min on 16 vCPUs (Intel Xeon).", "Together these used 1.8 vCPU-hours."]}}